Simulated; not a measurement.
{"material": "amorphous In₆₇Hf₁₉Zn₁₄ oxide", "family": "amorphous oxide semiconductors", "design": {"base": "In", "second": "Hf", "second_percent": 19, "third": "Zn", "third_percent": 14, "fourth": null, "fourth_percent": 0}, "nominal_atomic_percent": {"Hf": 7.52, "In": 26.53, "O": 60.4, "Zn": 5.54}, "method": "One cell of this glass, which learned potentials quenched from the melt and DFT then relaxed. One cell's values scatter about the glass's. Springs kept the hot anions from pairing. So fast a quench leaves more disorder than a real glass has, and the composition may really crystallise or unmix. VASP then calculated the cells in r²SCAN+rVV10 at one k-point, without spin. A cell counts as relaxed if no force is over 0.15 eV/Å. A learned potential proposes how the ions follow a strain or a field, and directions in which it slides are pinned. That can leave one cell's modulus a fifth too high. The moduli are Voigt's averages, an upper bound. Neighbours are counted within 1.32 times the cation's usual distance to its three nearest anions, and their means are over the cations. The mean bond length averages each kind of bond's median. The formation energy is from the elements' crystals and molecules, whose runs had their own cutoff and k-meshes, with no correction. The electrons' responses are plain r²SCAN's. ε∞ is from our DFT code, by perturbation theory on a 3×3×3 mesh, with the cells as VASP had relaxed them. The ions' part of κ is VASP's, with Born charges from a finite field at one k-point. The spectrum is VASP's, of independent electrons on a 3×3×3 mesh, with the empty bands raised by HSE06's shift. Tauc's line is fitted where α is 30,000 to 200,000 per cm, and no gap is given where it ends well below the cells' lowest transitions. The index is at 633 nm, from our DFT code's ε∞, with that spectrum's dispersion.", "check_against_measurements": {"summary": "Against measurements on dense films and bulk glasses of oxides and oxynitrides, this method's mean error, and its root-mean-square error in a change, were: density 1% low and 5% (45 cases); Young's modulus 18% low and 21% (29 cases); index 1% high and 3% (34 cases); dielectric constant κ 3% low and 37% (76 cases); Tauc gap 13% low and 23% (31 cases, and 1 with no value). Over amorphous materials of all sorts, they were 1% high and 2% for 50 bond lengths, and 1% high and 13% for 53 coordination numbers. No formation energy or thermal conductivity was compared. Those cases had ε∞ from VASP's finite field at one k-point, so the index and κ with our DFT code's ε∞ haven't been compared with measurements.", "properties": {"density": {"bar": "met", "least_change_taken_as_resolved": "12%"}, "Young's modulus": {"bar": "missed, with an error in a change of 21% (23% among films), against a bar of 11% and 64% for predicting no change", "least_change_taken_as_resolved": "26%"}, "refractive index": {"bar": "missed, with an error in a change of 4.1% among films, against a bar of 3.5% and 19% for predicting no change", "least_change_taken_as_resolved": "7%"}, "dielectric constant κ": {"bar": "missed, with an error in a change of 37% (45% among films), against a bar of 15% and 90% for predicting no change", "least_change_taken_as_resolved": "57%"}, "mean bond length": {"bar": "missed, with an error in a change of 2.7% among films, against a bar of 2% and 22% for predicting no change", "least_change_taken_as_resolved": "4%"}, "mean coordination number": {"bar": "missed, with an error in a change of 13% (15% among films), against a bar of 10% and 69% for predicting no change", "least_change_taken_as_resolved": "17%"}}}, "atoms_in_the_cell": {"Hf": 7, "In": 26, "O": 59, "Zn": 6}, "density_g_per_cm3": 7.3, "youngs_modulus_gpa": 125.884, "mean_coordination": 5.513, "mean_bond_length_angstrom": 2.126, "formation_energy_ev_per_atom": -2.178, "static_dielectric_constant": 18.537, "refractive_index": 2.132, "bulk_modulus_gpa": 127.862, "shear_modulus_gpa": 47.115, "electronic_dielectric_constant": 4.35, "hse06_gap_between_levels_at_gamma_ev": 2.841, "failures": [], "structure_from_the_learned_potential": {"cubic_cell_side_angstrom": 10.863, "positions_angstrom": {"Hf": [[1.568, 5.291, 3.988], [0.33, 6.886, 7.153], [10.164, 2.513, 3.127], [4.655, 9.521, 9.844], [4.24, 6.556, 8.194], [8.718, 8.589, 4.96], [4.382, 0.48, 6.67]], "In": [[7.448, 3.909, 1.605], [4.299, 6.565, 1.521], [7.059, 1.259, 9.224], [1.211, 10.481, 4.867], [5.09, 1.499, 1.087], [7.014, 6.855, 10.747], [1.227, 9.949, 7.991], [1.969, 7.04, 10.14], [6.985, 1.266, 4.114], [2.454, 1.497, 9.629], [5.968, 6.536, 4.841], [7.249, 9.789, 1.166], [9.125, 4.729, 5.165], [1.384, 2.499, 6.183], [2.427, 3.617, 1.152], [6.17, 3.462, 6.545], [1.236, 8.183, 2.67], [10.079, 9.414, 10.396], [1.959, 0.343, 1.692], [10.419, 5.036, 1.104], [10.065, 1.696, 10.434], [4.277, 3.244, 3.842], [5.311, 4.22, 9.969], [9.05, 1.028, 6.768], [7.66, 6.791, 7.701], [4.618, 9.48, 3.444]], "O": [[7.908, 10.4, 5.435], [9.433, 7.843, 6.817], [8.731, 3.966, 3.32], [4.416, 6.835, 6.261], [8.978, 2.353, 8.718], [6.953, 7.993, 6.1], [8.956, 0.144, 0.447], [3.364, 1.963, 2.323], [8.203, 10.65, 8.238], [5.964, 7.535, 8.846], [1.464, 8.653, 6.407], [5.22, 7.528, 3.192], [0.784, 3.935, 2.569], [8.216, 6.619, 4.364], [0.009, 6.484, 2.596], [0.587, 0.907, 3.241], [2.36, 7.098, 4.133], [8.776, 1.07, 3.117], [0.411, 8.158, 9.104], [2.638, 0.942, 5.661], [10.592, 9.127, 4.201], [3.298, 8.31, 9.035], [3.02, 0.143, 8.214], [6.074, 0.095, 10.65], [8.318, 8.908, 2.856], [9.508, 3.1, 1.031], [2.57, 9.826, 3.228], [5.161, 4.753, 7.981], [1.205, 5.033, 10.717], [3.429, 10.827, 0.141], [2.543, 3.885, 5.028], [5.921, 5.311, 0.922], [0.167, 0.477, 6.56], [0.371, 9.629, 1.358], [5.94, 10.79, 2.594], [5.18, 1.742, 5.178], [8.503, 5.794, 1.168], [7.867, 2.381, 5.759], [5.684, 4.512, 4.8], [4.41, 9.684, 5.491], [2.123, 6.144, 8.025], [3.819, 2.84, 10.581], [1.564, 2.799, 8.218], [8.36, 8.399, 10.844], [1.191, 1.976, 0.418], [10.542, 3.021, 5.088], [5.59, 1.89, 7.831], [0.38, 0.143, 9.535], [5.385, 10.128, 8.066], [6.074, 2.665, 2.62], [5.527, 8.388, 0.523], [7.876, 4.895, 6.772], [3.314, 4.916, 2.562], [10.388, 5.371, 8.188], [0.181, 5.776, 5.448], [7.682, 5.481, 9.349], [2.566, 7.661, 1.135], [3.875, 5.865, 10.219], [6.644, 2.774, 10.72]], "Zn": [[9.803, 10.362, 2.576], [1.193, 4.529, 8.782], [6.95, 9.633, 7.143], [8.896, 7.044, 2.56], [8.858, 4.238, 8.501], [3.157, 8.085, 5.633]]}}, "structure_relaxed_by_dft": {"cubic_cell_side_angstrom": 10.822, "positions_angstrom": {"Hf": [[1.54, 5.27, 3.993], [0.289, 6.874, 7.137], [10.152, 2.493, 3.077], [4.67, 9.44, 9.778], [4.156, 6.494, 8.161], [8.661, 8.547, 4.94], [4.434, 0.468, 6.644]], "In": [[7.429, 3.879, 1.588], [4.265, 6.55, 1.524], [7.189, 1.173, 9.293], [1.242, 10.416, 4.894], [5.071, 1.496, 1.084], [6.961, 6.84, 10.751], [1.362, 9.839, 8.034], [1.915, 7.031, 10.119], [6.99, 1.276, 4.078], [2.487, 1.496, 9.609], [5.951, 6.497, 4.824], [7.234, 9.799, 1.172], [9.052, 4.644, 5.171], [1.4, 2.46, 6.168], [2.45, 3.634, 1.142], [6.159, 3.426, 6.541], [1.177, 8.164, 2.641], [9.943, 9.469, 10.233], [1.94, 0.334, 1.682], [10.384, 5.029, 1.097], [10.116, 1.753, 10.34], [4.262, 3.229, 3.843], [5.356, 4.215, 9.924], [9.077, 1.052, 6.724], [7.566, 6.792, 7.696], [4.593, 9.45, 3.402]], "O": [[7.904, 10.402, 5.37], [9.354, 7.817, 6.813], [8.718, 3.944, 3.284], [4.4, 6.783, 6.238], [9.008, 2.366, 8.634], [6.907, 7.988, 6.068], [8.744, 0.284, 0.142], [3.348, 1.956, 2.325], [8.309, 10.554, 8.185], [5.86, 7.521, 8.855], [1.461, 8.593, 6.389], [5.189, 7.496, 3.193], [0.795, 3.916, 2.561], [8.178, 6.574, 4.37], [10.81, 6.443, 2.612], [0.593, 0.887, 3.268], [2.319, 7.079, 4.108], [8.725, 1.058, 2.957], [0.357, 8.127, 9.072], [2.689, 0.936, 5.633], [10.545, 9.078, 4.215], [3.196, 8.326, 8.97], [3.093, 0.17, 8.188], [5.993, 0.067, 10.602], [8.256, 8.855, 2.849], [9.499, 3.103, 0.999], [2.541, 9.777, 3.211], [5.052, 4.683, 7.934], [1.202, 5.023, 10.675], [3.399, 10.761, 0.145], [2.537, 3.878, 5.041], [5.887, 5.279, 0.962], [0.228, 0.466, 6.568], [0.26, 9.628, 1.323], [5.923, 10.765, 2.586], [5.203, 1.751, 5.179], [8.47, 5.788, 1.133], [7.903, 2.422, 5.697], [5.673, 4.483, 4.794], [4.415, 9.64, 5.454], [2.076, 6.117, 7.997], [3.847, 2.846, 10.547], [1.549, 2.779, 8.21], [8.284, 8.408, 10.775], [1.214, 1.997, 0.438], [10.514, 2.979, 5.055], [5.73, 1.811, 7.821], [0.461, 0.154, 9.504], [5.413, 10.042, 8.013], [6.051, 2.66, 2.62], [5.472, 8.347, 0.56], [7.803, 4.91, 6.771], [3.301, 4.914, 2.578], [10.293, 5.392, 8.228], [0.152, 5.729, 5.461], [7.5, 5.418, 9.33], [2.519, 7.644, 1.142], [3.844, 5.855, 10.193], [6.657, 2.746, 10.695]], "Zn": [[9.785, 10.291, 2.669], [1.146, 4.504, 8.752], [6.992, 9.641, 7.089], [8.836, 6.98, 2.571], [8.768, 4.242, 8.499], [3.165, 8.048, 5.587]]}}, "run_times": ["r²SCAN response to a field in our DFT code, 3 runs (98 to 99 atoms): 34 to 40 s each on one H100."]}